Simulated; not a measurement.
{"formula": "C32H26N2O2S4", "space_group": "P-1", "property": "band gap", "method": {"name": "HSE06, without phonons or spin–orbit coupling, but for the values that name the coupling", "program": "dft", "known_error": ""}, "notes": ["Coordinates of k are in the reciprocal axes of the conventional cell."], "structure": {"cell": {"a": 7.295, "b": 7.836, "c": 11.715, "alpha": 88.25, "beta": 82.59, "gamma": 83.8}, "sites": [["C", "2i", 0.0107, 0.0299, 0.0522], ["C", "2i", 0.0116, 0.4264, 0.8891], ["C", "2i", 0.0233, 0.3529, 0.7779], ["C", "2i", 0.0931, 0.1045, 0.2433], ["C", "2i", 0.1302, 0.621, 0.285], ["C", "2i", 0.138, 0.8633, 0.8789], ["C", "2i", 0.1564, 0.4752, 0.0651], ["C", "2i", 0.1678, 0.399, 0.9516], ["C", "2i", 0.1877, 0.2539, 0.7324], ["C", "2i", 0.2061, 0.7239, 0.6889], ["C", "2i", 0.2905, 0.5266, 0.239], ["C", "2i", 0.304, 0.4544, 0.1301], ["C", "2i", 0.3185, 0.84, 0.6078], ["C", "2i", 0.3263, 0.299, 0.9032], ["C", "2i", 0.3363, 0.2271, 0.7945], ["C", "2i", 0.4456, 0.7404, 0.5143], ["H", "2i", 0.1208, 0.6514, 0.6425], ["H", "2i", 0.1182, 0.6791, 0.3689], ["H", "2i", 0.1936, 0.2003, 0.6477], ["H", "2i", 0.221, 0.9325, 0.5685], ["H", "2i", 0.295, 0.6345, 0.7365], ["H", "2i", 0.3675, 0.6639, 0.4652], ["H", "2i", 0.4093, 0.5081, 0.2864], ["H", "2i", 0.4005, 0.9112, 0.6578], ["H", "2i", 0.4334, 0.3807, 0.0978], ["H", "2i", 0.446, 0.2749, 0.9494], ["H", "2i", 0.4629, 0.1506, 0.7595], ["H", "2i", 0.4474, 0.346, 0.4502], ["H", "2i", 0.5152, 0.8286, 0.454], ["O", "2i", 0.2901, 0.8154, 0.9078], ["N", "2i", 0.0802, 0.824, 0.7752], ["S", "2i", 0.1905, 0.1143, 0.3611], ["S", "2i", 0.2056, 0.9919, 0.1224]], "relaxed_in": "r²SCAN+rVV10", "starting_structure": "a measured one from the Crystallography Open Database"}, "values": {"band_gap_eV": 1.32, "gap_type": "direct", "valence_top_at": "zone-boundary point k = (0.5, 0, 0)", "conduction_bottom_at": "zone-boundary point k = (0.5, 0, 0)", "least_direct_gap_eV": 1.32, "band_gap_with_spin_orbit_eV": 1.32}, "ground_state": {"method": "r²SCAN+rVV10", "program": "dft", "energy_above_hull_meV_per_atom": 157, "band_gap_eV": 0.85, "magnetic_order": "none"}, "notes_on_the_results": {"notes": ["Spin–orbit coupling doesn't change the gap in r²SCAN on this structure, and so is taken not to change HSE06's.", "The remaining notes are on the crystal's structure and ground state.", "Its volume ends 7% smaller than in the measured structure from which it began. The calculation leaves out thermal and zero-point expansion."]}, "run_times": {"this_property": ["HSE06 single point with band energies (66 atoms, 18 k-points, bands at 6 k-points): 41 s on 32 vCPUs (Intel Xeon).", "r²SCAN single point, 2 runs (66 atoms): 11 s (18 k-points) and 34 s (72 k-points) on 16 vCPUs (Intel Xeon).", "r²SCAN single point with band energies, 3 runs (66 atoms, 40 k-points): from 27 s (bands at 15 k-points) to 40 s (bands at 143 k-points) on 16 vCPUs (Intel Xeon), summing to 1.8 min.", "r²SCAN+SOC single point with band energies (66 atoms, 24 k-points, with a search for the band edges over many further k-points): 26 s on 16 vCPUs (AMD EPYC).", "Together these used 69 vCPU-minutes.", "Of these, the runs added for a study of the band edges with spin–orbit coupling (methods run: r²SCAN, r²SCAN+SOC) used 47 vCPU-minutes.", "A calculation may also rest on runs that weren't added for it."]}}